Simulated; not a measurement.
{"formula": "NiS3O9", "space_group": "Cc", "property": "infrared spectrum", "method": {"name": "r²SCAN+U (U = 2.4 eV on Ni), from the harmonic vibrations at Γ and the Born charges, with those charges from Berry phases, and with the electronic permittivity in HSE06", "program": "dft", "known_error": "In our tests of r²SCAN on 200 measured infrared and Raman lines of 41 crystals, half of the frequencies were within 1.6% and nine in ten within 7%, soft ones worst, but no intensity was compared with a measurement; none of those tests was on a magnet."}, "notes": ["In our tests HSE06's electronic permittivity was 5% below the measured one in MnO, and 7 to 25% below PBEsol+U's in four oxides.", "By symmetry, the optical modes are 37A′ + 38A″, seen in both Raman and infrared spectra.", "Only a few kinds of bond are examined in naming a mode's motion, so it may also stretch others.", "The lines are at their harmonic, transverse frequencies. Stability away from Γ wasn't calculated. Intensities are areas, averaged over directions and for a mole of the formula as it's written. A relative one has the largest as 100. Brackets give the direction of the field that is absorbed. Only the main shares of the kinetic energy are given.", "The remaining notes are on the crystal's structure and ground state.", "In our tests on oxides of divalent Mn or Ni, the gap in r²SCAN with a U was mostly too narrow, by up to 1.8 eV.", "r²SCAN+U can choose the wrong magnetic order, or give one to a crystal that really has none."], "caution": "The crystal's structure or ground state is in some doubt; see the notes after the results.", "values": {"infrared_active_lines": 75, "strongest_line_cm-1": 1215, "its_intensity_km_per_mol": 1050, "total_intensity_km_per_mol": 7447, "highest_polar_longitudinal_frequency_cm-1": 1380, "lines": [{"frequency_cm-1": 41, "symmetry": "A′ (⊥ b)", "relative_intensity": 0, "raman_active": true, "kinetic_energy": "O 69%, S 31%", "motion": "turns S₂O₇ groups"}, {"frequency_cm-1": 61, "symmetry": "A″ (∥ b)", "relative_intensity": 0, "raman_active": true, "kinetic_energy": "O 75%, S 16%"}, {"frequency_cm-1": 69, "symmetry": "A″ (∥ b)", "relative_intensity": 0, "raman_active": true, "kinetic_energy": "O 66%, S 25%"}, {"frequency_cm-1": 79, "symmetry": "A′ (⊥ b)", "relative_intensity": 0, "raman_active": true, "kinetic_energy": "O 64%, S 20%, Ni 15%"}, {"frequency_cm-1": 85, "symmetry": "A′ (⊥ b)", "relative_intensity": 0, "raman_active": true, "kinetic_energy": "O 57%, S 34%"}, {"frequency_cm-1": 93, "symmetry": "A″ (∥ b)", "relative_intensity": 0, "raman_active": true, "kinetic_energy": "O 56%, S 32%"}, {"frequency_cm-1": 97, "symmetry": "A″ (∥ b)", "relative_intensity": 0, "raman_active": true, "kinetic_energy": "O 61%, S 34%"}, {"frequency_cm-1": 108, "symmetry": "A′ (⊥ b)", "relative_intensity": 0, "raman_active": true, "kinetic_energy": "O 52%, S 46%"}, {"frequency_cm-1": 112, "symmetry": "A″ (∥ b)", "relative_intensity": 0, "raman_active": true, "kinetic_energy": "O 64%, S 34%"}, {"frequency_cm-1": 114, "symmetry": "A″ (∥ b)", "relative_intensity": 1, "raman_active": true, "kinetic_energy": "O 67%, S 29%"}, {"frequency_cm-1": 117, "symmetry": "A′ (⊥ b)", "relative_intensity": 0, "raman_active": true, "kinetic_energy": "O 73%, S 17%"}, {"frequency_cm-1": 131, "symmetry": "A″ (∥ b)", "relative_intensity": 0, "raman_active": true, "kinetic_energy": "O 50%, S 41%"}, {"frequency_cm-1": 133, "symmetry": "A′ (⊥ b)", "relative_intensity": 0, "raman_active": true, "kinetic_energy": "O 78%, S 22%"}, {"frequency_cm-1": 137, "symmetry": "A′ (⊥ b)", "relative_intensity": 0, "raman_active": true, "kinetic_energy": "O 48%, S 40%"}, {"frequency_cm-1": 149, "symmetry": "A′ (⊥ b)", "relative_intensity": 3, "raman_active": true, "kinetic_energy": "O 59%, Ni 30%"}, {"frequency_cm-1": 156, "symmetry": "A″ (∥ b)", "relative_intensity": 0, "raman_active": true, "kinetic_energy": "O 47%, Ni 29%, S 24%"}, {"frequency_cm-1": 158, "symmetry": "A″ (∥ b)", "relative_intensity": 1, "raman_active": true, "kinetic_energy": "O 66%, Ni 22%"}, {"frequency_cm-1": 165, "symmetry": "A″ (∥ b)", "relative_intensity": 0, "raman_active": true, "kinetic_energy": "O 74%, S 18%"}, {"frequency_cm-1": 166, "symmetry": "A′ (⊥ b)", "relative_intensity": 1, "raman_active": true, "kinetic_energy": "O 81%"}, {"frequency_cm-1": 176, "symmetry": "A″ (∥ b)", "relative_intensity": 0, "raman_active": true, "kinetic_energy": "O 81%"}, {"frequency_cm-1": 183, "symmetry": "A′ (⊥ b)", "relative_intensity": 1, "raman_active": true, "kinetic_energy": "O 87%"}, {"frequency_cm-1": 191, "symmetry": "A′ (⊥ b)", "relative_intensity": 1, "raman_active": true, "kinetic_energy": "O 88%"}, {"frequency_cm-1": 194, "symmetry": "A″ (∥ b)", "relative_intensity": 2, "raman_active": true, "kinetic_energy": "O 81%", "motion": "bends S₂O₇ groups"}, {"frequency_cm-1": 196, "symmetry": "A′ (⊥ b)", "relative_intensity": 1, "raman_active": true, "kinetic_energy": "O 75%, S 16%"}, {"frequency_cm-1": 208, "symmetry": "A″ (∥ b)", "relative_intensity": 3, "raman_active": true, "kinetic_energy": "O 74%, S 22%"}, {"frequency_cm-1": 233, "symmetry": "A′ (⊥ b)", "relative_intensity": 4, "raman_active": true, "kinetic_energy": "O 48%, Ni 30%, S 22%", "motion": "stretches Ni–O"}, {"frequency_cm-1": 239, "symmetry": "A″ (∥ b)", "relative_intensity": 3, "raman_active": true, "kinetic_energy": "O 59%, Ni 23%, S 18%"}, {"frequency_cm-1": 252, "symmetry": "A′ (⊥ b)", "relative_intensity": 10, "raman_active": true, "kinetic_energy": "O 65%, Ni 27%"}, {"frequency_cm-1": 257, "symmetry": "A″ (∥ b)", "relative_intensity": 0, "raman_active": true, "kinetic_energy": "Ni 58%, O 38%", "motion": "stretches Ni–O"}, {"frequency_cm-1": 263, "symmetry": "A′ (⊥ b)", "relative_intensity": 8, "raman_active": true, "kinetic_energy": "O 53%, Ni 38%"}, {"frequency_cm-1": 266, "symmetry": "A″ (∥ b)", "relative_intensity": 8, "raman_active": true, "kinetic_energy": "O 71%, Ni 23%", "motion": "turns SO₂ groups"}, {"frequency_cm-1": 271, "symmetry": "A′ (⊥ b)", "relative_intensity": 12, "raman_active": true, "kinetic_energy": "O 50%, Ni 42%"}, {"frequency_cm-1": 286, "symmetry": "A″ (∥ b)", "relative_intensity": 4, "raman_active": true, "kinetic_energy": "O 62%, Ni 29%"}, {"frequency_cm-1": 302, "symmetry": "A″ (∥ b)", "relative_intensity": 0, "raman_active": true, "kinetic_energy": "O 90%", "motion": "bends S₂O₇ groups"}, {"frequency_cm-1": 313, "symmetry": "A′ (⊥ b)", "relative_intensity": 0, "raman_active": true, "kinetic_energy": "O 88%", "motion": "bends S₂O₇ groups"}, {"frequency_cm-1": 324, "symmetry": "A′ (⊥ b)", "relative_intensity": 2, "raman_active": true, "kinetic_energy": "O 80%, S 17%", "motion": "bends S₂O₇ groups"}, {"frequency_cm-1": 331, "symmetry": "A″ (∥ b)", "relative_intensity": 0, "raman_active": true, "kinetic_energy": "O 80%, S 16%", "motion": "bends S₂O₇ groups"}, {"frequency_cm-1": 366, "symmetry": "A′ (⊥ b)", "relative_intensity": 0, "raman_active": true, "kinetic_energy": "O 90%", "motion": "bends S₂O₇ groups"}, {"frequency_cm-1": 373, "symmetry": "A″ (∥ b)", "relative_intensity": 0, "raman_active": true, "kinetic_energy": "O 86%", "motion": "bends S₂O₇ groups"}, {"frequency_cm-1": 437, "symmetry": "A″ (∥ b)", "relative_intensity": 0, "raman_active": true, "kinetic_energy": "O 95%", "motion": "bends S₂O₇ groups"}, {"frequency_cm-1": 438, "symmetry": "A′ (⊥ b)", "relative_intensity": 2, "raman_active": true, "kinetic_energy": "O 97%", "motion": "bends S₂O₇ groups"}, {"frequency_cm-1": 501, "symmetry": "A″ (∥ b)", "relative_intensity": 4, "raman_active": true, "kinetic_energy": "O 92%", "motion": "bends S₂O₇ groups"}, {"frequency_cm-1": 507, "symmetry": "A′ (⊥ b)", "relative_intensity": 4, "raman_active": true, "kinetic_energy": "O 89%", "motion": "bends S₂O₇ groups"}, {"frequency_cm-1": 533, "symmetry": "A′ (⊥ b)", "relative_intensity": 11, "raman_active": true, "kinetic_energy": "O 75%, S 25%", "motion": "bends SO₂ groups"}, {"frequency_cm-1": 533, "symmetry": "A′ (⊥ b)", "relative_intensity": 47, "raman_active": true, "kinetic_energy": "O 54%, S 43%", "motion": "bends S₂O₇ groups"}, {"frequency_cm-1": 537, "symmetry": "A″ (∥ b)", "relative_intensity": 2, "raman_active": true, "kinetic_energy": "O 76%, S 24%", "motion": "bends SO₂ groups"}, {"frequency_cm-1": 547, "symmetry": "A″ (∥ b)", "relative_intensity": 2, "raman_active": true, "kinetic_energy": "O 58%, S 40%", "motion": "bends S₂O₇ groups"}, {"frequency_cm-1": 551, "symmetry": "A″ (∥ b)", "relative_intensity": 0, "raman_active": true, "kinetic_energy": "O 70%, S 30%", "motion": "bends S₂O₇ groups"}, {"frequency_cm-1": 553, "symmetry": "A′ (⊥ b)", "relative_intensity": 4, "raman_active": true, "kinetic_energy": "O 73%, S 27%", "motion": "bends S₂O₇ groups"}, {"frequency_cm-1": 566, "symmetry": "A′ (⊥ b)", "relative_intensity": 11, "raman_active": true, "kinetic_energy": "O 79%, S 20%", "motion": "bends S₂O₇ groups"}, {"frequency_cm-1": 569, "symmetry": "A″ (∥ b)", "relative_intensity": 0, "raman_active": true, "kinetic_energy": "O 79%, S 21%", "motion": "bends S₂O₇ groups"}, {"frequency_cm-1": 585, "symmetry": "A′ (⊥ b)", "relative_intensity": 4, "raman_active": true, "kinetic_energy": "O 72%, S 26%", "motion": "bends S₂O₇ groups"}, {"frequency_cm-1": 593, "symmetry": "A″ (∥ b)", "relative_intensity": 1, "raman_active": true, "kinetic_energy": "O 73%, S 24%", "motion": "bends S₂O₇ groups"}, {"frequency_cm-1": 652, "symmetry": "A′ (⊥ b)", "relative_intensity": 0, "raman_active": true, "kinetic_energy": "O 71%, S 28%", "motion": "bends S₂O₇ groups"}, {"frequency_cm-1": 653, "symmetry": "A″ (∥ b)", "relative_intensity": 2, "raman_active": true, "kinetic_energy": "O 72%, S 27%", "motion": "bends S₂O₇ groups"}, {"frequency_cm-1": 704, "symmetry": "A′ (⊥ b)", "relative_intensity": 22, "raman_active": true, "kinetic_energy": "O 72%, S 28%", "motion": "stretches S–O"}, {"frequency_cm-1": 714, "symmetry": "A″ (∥ b)", "relative_intensity": 9, "raman_active": true, "kinetic_energy": "O 67%, S 33%", "motion": "stretches S–O"}, {"frequency_cm-1": 755, "symmetry": "A′ (⊥ b)", "relative_intensity": 54, "raman_active": true, "kinetic_energy": "O 75%, S 25%", "motion": "stretches S–O"}, {"frequency_cm-1": 761, "symmetry": "A″ (∥ b)", "relative_intensity": 0, "raman_active": true, "kinetic_energy": "O 78%, S 22%", "motion": "stretches S–O antisymmetrically"}, {"frequency_cm-1": 1056, "symmetry": "A′ (⊥ b)", "relative_intensity": 23, "raman_active": true, "kinetic_energy": "O 95%", "motion": "stretches S–O symmetrically"}, {"frequency_cm-1": 1057, "symmetry": "A″ (∥ b)", "relative_intensity": 2, "raman_active": true, "kinetic_energy": "O 95%", "motion": "stretches S–O symmetrically"}, {"frequency_cm-1": 1107, "symmetry": "A″ (∥ b)", "relative_intensity": 12, "raman_active": true, "kinetic_energy": "O 84%, S 16%", "motion": "stretches S–O symmetrically"}, {"frequency_cm-1": 1120, "symmetry": "A′ (⊥ b)", "relative_intensity": 0, "raman_active": true, "kinetic_energy": "O 85%", "motion": "stretches S–O symmetrically"}, {"frequency_cm-1": 1132, "symmetry": "A′ (⊥ b)", "relative_intensity": 26, "raman_active": true, "kinetic_energy": "O 76%, S 24%", "motion": "stretches S–O symmetrically"}, {"frequency_cm-1": 1139, "symmetry": "A″ (∥ b)", "relative_intensity": 2, "raman_active": true, "kinetic_energy": "O 77%, S 23%", "motion": "stretches S–O symmetrically"}, {"frequency_cm-1": 1166, "symmetry": "A′ (⊥ b)", "relative_intensity": 32, "raman_active": true, "kinetic_energy": "O 58%, S 42%", "motion": "stretches S–O antisymmetrically"}, {"frequency_cm-1": 1199, "symmetry": "A″ (∥ b)", "relative_intensity": 61, "raman_active": true, "kinetic_energy": "O 58%, S 42%", "motion": "stretches S–O antisymmetrically"}, {"frequency_cm-1": 1215, "symmetry": "A′ (⊥ b)", "relative_intensity": 100, "raman_active": true, "kinetic_energy": "O 59%, S 41%", "motion": "stretches S–O antisymmetrically"}, {"frequency_cm-1": 1239, "symmetry": "A″ (∥ b)", "relative_intensity": 15, "raman_active": true, "kinetic_energy": "O 58%, S 42%", "motion": "stretches S–O antisymmetrically"}, {"frequency_cm-1": 1265, "symmetry": "A′ (⊥ b)", "relative_intensity": 70, "raman_active": true, "kinetic_energy": "O 58%, S 42%", "motion": "stretches S–O antisymmetrically"}, {"frequency_cm-1": 1296, "symmetry": "A″ (∥ b)", "relative_intensity": 10, "raman_active": true, "kinetic_energy": "O 58%, S 42%", "motion": "stretches S–O antisymmetrically"}, {"frequency_cm-1": 1316, "symmetry": "A′ (⊥ b)", "relative_intensity": 25, "raman_active": true, "kinetic_energy": "O 57%, S 43%", "motion": "stretches S–O antisymmetrically"}, {"frequency_cm-1": 1321, "symmetry": "A″ (∥ b)", "relative_intensity": 2, "raman_active": true, "kinetic_energy": "O 57%, S 43%", "motion": "stretches S–O antisymmetrically"}, {"frequency_cm-1": 1343, "symmetry": "A′ (⊥ b)", "relative_intensity": 22, "raman_active": true, "kinetic_energy": "O 55%, S 45%", "motion": "stretches S–O antisymmetrically"}, {"frequency_cm-1": 1345, "symmetry": "A″ (∥ b)", "relative_intensity": 54, "raman_active": true, "kinetic_energy": "O 55%, S 45%", "motion": "stretches S–O antisymmetrically"}]}, "structure": {"cell": {"a": 13.49, "b": 7.14, "c": 9.301, "beta": 126.18}, "sites": [["Ni", "4a", 0, 0.2507, 0], ["S", "4a", 0.1162, 0.435, 0.81], ["S", "4a", 0.2242, -0.034, 0.8054], ["S", "4a", 0.3537, 0.4674, 0.6361], ["O", "4a", 0.0817, 0.2849, 0.6876], ["O", "4a", 0.061, 0.4341, 0.9056], ["O", "4a", 0.1088, 0.3771, 0.2413], ["O", "4a", 0.1651, 0.0857, 0.1205], ["O", "4a", 0.2625, 0.4004, 0.9569], ["O", "4a", 0.2843, 0.3096, 0.6241], ["O", "4a", 0.3558, 0.0635, 0.4207], ["O", "4a", 0.3892, 0.4, 0.277], ["O", "4a", 0.4547, 0.4273, 0.6246]], "relaxed_in": "r²SCAN+U (U = 2.4 eV on Ni)", "starting_structure": "a calculated one from the Alexandria database"}, "ground_state": {"method": "r²SCAN+U", "program": "dft", "energy_above_hull_meV_per_atom": 43, "magnetic_order": "antiferromagnetic"}, "notes_on_the_results": {"notes": ["The Born charges, as means over directions and each element's atoms, are 2.44 for Ni, 3.18 for S and −1.33 for O. A line's dipole needn't follow from the mean Born charges, since their principal values run from 1.97 to 2.85 for Ni, from 1.45 to 4.27 for S and from −3.09 to −0.29 for O.", "The remaining notes are on the crystal's structure and ground state.", "The crystal's relaxation moved far from the starting structure."]}, "run_times": {"this_property": ["r²SCAN+U finite-difference Γ-point phonons with their ground state (26 atoms, 45 k-points, spin-polarised): 35 min on 16 vCPUs (AMD EPYC).", "r²SCAN+U single point with Berry-phase polarisation, 79 runs (26 atoms, 4×4×4 k-mesh, spin-polarised): 24 to 47 s each on 16 vCPUs (AMD EPYC), summing to 44 min.", "HSE06 single point (26 atoms, 16 k-points, spin-polarised): 82 s on 16 vCPUs (AMD EPYC).", "HSE06 DFPT permittivity and Born charges with their ground state (26 atoms, 16 k-points, further k-points of its own for the field's response, spin-polarised): 8.1 min on 32 vCPUs (AMD EPYC).", "Together these used 26 vCPU-hours."]}}